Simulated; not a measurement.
{"formula": "Sr2MgNpS5", "space_group": "Cmc2_1", "property": "refractive index and optical absorption", "method": {"name": "r²SCAN by independent particles, moved to HSE06's gap, without excitons, local fields, phonons or spin–orbit coupling", "program": "dft", "known_error": "We have no test on magnets, and in our tests on 54 other crystals with direct gaps over 1.2 eV, it missed the refractive index measured below the gap by 3% on average."}, "notes": ["In a magnet one shift for all transitions is crude, and those within an ion's own shell, which colour many such crystals, are missing. With Np, spin–orbit coupling could lower the edge by anything from almost nothing to about 1.2 eV, and no value from this spectrum is corrected for that. If p, d or f levels of Np form a band edge, spin–orbit coupling mixes them, which can brighten a weak or forbidden transition, though not one that parity forbids, and can shrink the spread between polarisations. r²SCAN misplaces the f levels of Np, so the transitions from or to them are unreliable.", "Spin–orbit coupling, which is left out, splits a partly filled f shell, and may change the gap and this spectrum markedly.", "The onsets share the error of HSE06's gap. We have no test on such magnets, and in our tests on four magnetic dioxides of actinides HSE06 missed the measured gap by 0.3 eV on average.", "The remaining notes are on the crystal's structure and ground state.", "A partly filled 5f shell has several states in r²SCAN, and a calculation can end in one that is up to 0.1 eV per atom above the lowest, with another gap and another ranking of the magnetic orders.", "The ground state's moments on neptunium are the spins alone, without the orbital moments that spin–orbit coupling brings. The real moments on neptunium, and their order, may be quite different, or they may vanish.", "r²SCAN puts the filled 5f levels of neptunium too high and the empty ones too low, so the real gap may be much wider than r²SCAN's.", "With spin–orbit coupling a gap in r²SCAN is usually too narrow, so it needn't be nearer the real one than the gap without.", "r²SCAN can choose the wrong magnetic order, or give one to a crystal that really has none."], "caution": "Some of these results are doubtful; see the notes after them.", "structure": {"cell": {"a": 4.091, "b": 17.038, "c": 12.618}, "sites": [["Sr", "4a", 0, 0.1036, 0], ["Sr", "4a", 0, 0.1272, 0.3853], ["Mg", "4a", 0, 0.4782, 0.2259], ["Np", "4a", 0, 0.2131, 0.6746], ["S", "4a", 0, 0.0587, 0.6353], ["S", "4a", 0, 0.2809, 0.0307], ["S", "4a", 0, 0.3044, 0.314], ["S", "4a", 0, 0.3701, 0.6858], ["S", "4a", 0, 0.4971, 0.9114]], "relaxed_in": "r²SCAN", "starting_structure": "a calculated one from the Alexandria database"}, "values": {"refractive_index_at_long_wavelengths": 2.28, "electronic_permittivity": 5.18, "refractive_index_at_589_nm": 2.4, "refractive_index_at_589_nm_by_polarisation": {"along a": 2.43, "along b": 2.45, "along c": 2.33}, "birefringence_at_long_wavelengths": 0.098, "birefringence_at_589_nm": 0.121, "abbe_number": null, "onset_of_direct_absorption_at_1_per_μm_eV": 2.64, "onset_above_band_gap_eV": 0.13, "onset_of_direct_absorption_at_10_per_μm_eV": 3.34, "direct_absorption_at_589_nm_per_μm": 0, "efficiency_of_an_ideal_solar_cell_0.5_μm_thick_by_direct_absorption_percent": 8.9}, "ground_state": {"method": "r²SCAN", "program": "dft", "energy_above_hull_meV_per_atom": 31, "magnetic_order": "antiferromagnetic"}, "notes_on_the_results": {"notes": ["Every transition is moved up by 1.13 eV, which makes the least direct gap 2.58 eV, as in HSE06. The band gap in HSE06 is 2.51 eV, and without phonons nothing is absorbed between the two.", "The transition across r²SCAN's least direct gap is forbidden or nearly so: its Kane energy 2|p|²/m is under 0.01 eV. The first transition at that point whose mean Kane energy is 1 eV or more lies 2.45 eV higher.", "Some polarisation reaches 1 per μm at 2.62 eV, and at 2.72 eV all of them do, a spread of 0.10 eV. By axis, it is first reached at 2.72 eV along a, 2.62 eV along b and 2.67 eV along c.", "Up to 10 eV, the mean ε₂, smoothed by 0.1 eV, has peaks of 4.9 at 5.2 eV and 7.6 at 8.0 eV.", "The mean index rises by 0.1441 from 656 to 486 nm, for an Abbe number of 9.7, which doesn't count, since the crystal absorbs at or near those wavelengths.", "Sunlight (AM1.5G) offers 6.1 mA/cm² above the band gap of 2.51 eV, of which a film 500 nm thick on a mirror, with no reflection at its front, absorbs 4.4 by direct transitions. With only the radiative loss of a perfect absorber with that gap, a film's efficiency would be 8.9%.", "The order of its spins splits polarisations that the given structure makes alike, so the spread of the onsets is unsure, and the birefringence may owe something to that order.", "The remaining notes are on the crystal's structure and ground state.", "The ground state's band edges weren't searched for again with spin–orbit coupling, so its gap with that may be too wide."]}, "run_times": {"this_property": ["HSE06 single point with band energies, 2 runs (36 atoms, 8 k-points, bands at 5 k-points, spin-polarised): 19 to 30 min each on 32 vCPUs (Intel Xeon).", "PBEsol+U single point, 2 runs (36 atoms, 4 k-points, spin-polarised): 42 s to 14 min each on 4 vCPUs (Intel Xeon).", "PBEsol+U search for the lowest filling of the orbitals (36 atoms, 4 k-points, spin-polarised, light settings): 14 min on 4 vCPUs (Intel Xeon).", "r²SCAN single point with independent-particle optics, with its SCF unconverged (36 atoms, 48 k-points, 248 empty bands, spin-polarised): 21 min on 16 vCPUs (Intel Xeon).", "r²SCAN single point with independent-particle optics, 2 runs (36 atoms, 48 k-points, spin-polarised): 19 min (1 k-point for the optics, 141 empty bands) and 50 min (248 empty bands, k·p interpolation between the k-points) on 32 vCPUs (Intel Xeon).", "Together these used 70 vCPU-hours."]}}